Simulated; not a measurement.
{"material": "amorphous Si₂₂Zr₁₈Zn₆Te₅₄ oxide", "family": "optical oxide films and glasses", "design": {"base": "Te", "second": "Si", "second_percent": 22, "third": "Zr", "third_percent": 18, "fourth": "Zn", "fourth_percent": 6}, "nominal_atomic_percent": {"O": 65.99, "Si": 7.48, "Te": 18.37, "Zn": 2.04, "Zr": 6.12}, "method": "One cell of this glass, which learned potentials quenched from the melt and DFT then relaxed. One cell's values scatter about the glass's. Springs kept the hot anions from pairing. So fast a quench leaves more disorder than a real glass has, and the composition may really crystallise or unmix. VASP then calculated the cells in r²SCAN+rVV10 at one k-point, without spin. A cell counts as relaxed if no force is over 0.15 eV/Å. A learned potential proposes how the ions follow a strain or a field, and directions in which it slides are pinned. That can leave one cell's modulus a fifth too high. The moduli are Voigt's averages, an upper bound. Neighbours are counted within 1.32 times the cation's usual distance to its three nearest anions, and their means are over the cations. The mean bond length averages each kind of bond's median. The formation energy is from the elements' crystals and molecules, whose runs had their own cutoff and k-meshes, with no correction. The electrons' responses are plain r²SCAN's. The spectrum is of independent electrons on a finer mesh, with the empty bands raised by HSE06's shift. Tauc's line is fitted where α is 30,000 to 200,000 per cm, and no gap is given where it ends well below the cells' lowest transitions. The index is at 633 nm, from ε∞ in a finite field, with that spectrum's dispersion.", "check_against_measurements": {"summary": "Against measurements on dense films and bulk glasses of oxides and oxynitrides, this method's mean error, and its root-mean-square error in a change, were: density 1% low and 5% (45 cases); Young's modulus 18% low and 21% (29 cases); index 1% high and 3% (34 cases); dielectric constant κ 3% low and 37% (76 cases); Tauc gap 13% low and 23% (31 cases, and 1 with no value). Over amorphous materials of all sorts, they were 1% high and 2% for 50 bond lengths, and 1% high and 13% for 53 coordination numbers. No formation energy or thermal conductivity was compared.", "properties": {"density": {"bar": "met", "least_change_taken_as_resolved": "12%"}, "Young's modulus": {"bar": "missed, with an error in a change of 21% (23% among films), against a bar of 11% and 64% for predicting no change", "least_change_taken_as_resolved": "26%"}, "refractive index": {"bar": "missed, with an error in a change of 4.1% among films, against a bar of 3.5% and 19% for predicting no change", "least_change_taken_as_resolved": "7%"}, "dielectric constant κ": {"bar": "missed, with an error in a change of 37% (45% among films), against a bar of 15% and 90% for predicting no change", "least_change_taken_as_resolved": "57%"}, "Tauc gap": {"bar": "missed, with an error in a change of 23%, against a bar of 9% and 39% for predicting no change", "least_change_taken_as_resolved": "26%"}, "mean bond length": {"bar": "missed, with an error in a change of 2.7% among films, against a bar of 2% and 22% for predicting no change", "least_change_taken_as_resolved": "4%"}, "mean coordination number": {"bar": "missed, with an error in a change of 13% (15% among films), against a bar of 10% and 69% for predicting no change", "least_change_taken_as_resolved": "17%"}}}, "atoms_in_the_cell": {"O": 66, "Si": 8, "Te": 18, "Zn": 2, "Zr": 6}, "density_g_per_cm3": 4.603, "youngs_modulus_gpa": 42.342, "mean_coordination": 4.206, "mean_bond_length_angstrom": 1.895, "formation_energy_ev_per_atom": -2.004, "bulk_modulus_gpa": 29.389, "shear_modulus_gpa": 16.804, "failures": [], "structure_from_the_learned_potential": {"cubic_cell_side_angstrom": 11.588, "positions_angstrom": {"O": [[9.814, 6.4, 3.023], [9.404, 11.458, 2.726], [0.498, 6.504, 2.064], [3.399, 10.406, 8.384], [1.777, 1.964, 2.713], [2.411, 2.989, 10.578], [10.692, 2.24, 2.44], [8.941, 8.662, 7.42], [5.44, 2.204, 6.935], [6.04, 7.485, 1.451], [3.002, 0.804, 0.632], [3.316, 1.621, 8.208], [6.977, 3.167, 5.021], [6.434, 4.817, 0.72], [5.045, 4.99, 5.84], [9.972, 1.593, 5.091], [9.702, 9.159, 4.583], [7.421, 6.882, 10.845], [10.0, 10.982, 6.861], [10.431, 9.997, 10.624], [2.578, 4.209, 6.268], [1.427, 8.11, 4.05], [6.317, 7.277, 5.081], [2.652, 7.961, 1.332], [7.954, 1.451, 7.304], [3.448, 11.087, 5.225], [0.997, 0.217, 7.968], [10.181, 7.666, 0.501], [2.079, 6.073, 11.132], [5.639, 9.663, 4.264], [9.496, 4.264, 0.993], [10.571, 6.42, 7.094], [8.369, 3.578, 9.124], [10.843, 3.977, 10.198], [1.274, 1.992, 5.418], [5.595, 0.139, 11.28], [3.918, 4.094, 2.118], [4.311, 10.163, 1.393], [10.593, 2.194, 7.735], [6.896, 10.655, 1.688], [0.427, 10.641, 5.398], [10.056, 1.241, 10.728], [0.859, 8.48, 11.062], [3.32, 8.288, 10.347], [2.092, 10.763, 2.808], [8.705, 8.739, 2.172], [8.055, 11.032, 9.753], [5.473, 7.785, 8.861], [6.344, 0.475, 5.084], [6.276, 5.267, 3.288], [5.963, 9.267, 11.05], [4.258, 8.548, 6.227], [4.977, 2.581, 0.467], [10.528, 7.563, 9.527], [3.31, 6.326, 7.461], [1.528, 8.087, 7.858], [0.748, 4.396, 4.02], [4.351, 4.073, 8.288], [4.023, 7.683, 3.724], [1.068, 5.288, 8.577], [0.968, 3.956, 1.001], [7.493, 1.997, 11.505], [4.591, 2.05, 4.402], [9.471, 4.039, 3.837], [5.59, 2.086, 9.568], [0.392, 0.07, 1.045]], "Si": [[5.708, 10.4, 0.611], [5.878, 2.039, 5.409], [10.857, 8.453, 10.845], [3.872, 4.893, 6.976], [5.978, 1.687, 11.085], [2.216, 7.626, 11.337], [4.697, 2.483, 8.313], [5.032, 8.27, 4.837]], "Te": [[8.925, 3.025, 7.398], [9.062, 2.23, 3.58], [7.534, 6.449, 1.177], [2.43, 0.23, 9.122], [10.689, 9.341, 6.152], [9.11, 11.297, 11.259], [4.786, 11.456, 3.995], [10.649, 7.946, 2.414], [2.439, 10.645, 0.947], [5.456, 7.457, 10.754], [2.23, 3.318, 4.479], [2.387, 6.891, 2.959], [9.219, 7.028, 8.259], [1.141, 6.387, 7.111], [6.773, 5.37, 5.09], [0.332, 0.653, 2.813], [5.745, 3.615, 2.052], [8.126, 10.186, 3.246]], "Zn": [[8.593, 11.425, 8.045], [2.094, 9.853, 4.641]], "Zr": [[1.102, 4.453, 10.457], [10.964, 4.631, 2.377], [9.255, 3.137, 10.946], [2.69, 2.778, 0.943], [11.493, 0.932, 6.39], [3.656, 8.399, 8.108]]}}, "structure_relaxed_by_dft": {"cubic_cell_side_angstrom": 11.536, "positions_angstrom": {"O": [[9.768, 6.393, 3.035], [9.359, 11.352, 2.812], [0.466, 6.504, 2.018], [3.305, 10.373, 8.363], [1.668, 1.933, 2.667], [2.201, 2.862, 10.49], [10.565, 2.214, 2.482], [8.907, 8.485, 7.485], [5.446, 2.229, 6.821], [6.038, 7.544, 1.416], [2.981, 0.784, 0.651], [3.331, 1.596, 8.101], [7.118, 3.014, 4.958], [6.3, 4.891, 0.67], [5.144, 4.971, 5.8], [9.804, 1.606, 5.127], [9.583, 9.104, 4.663], [7.46, 6.896, 10.788], [9.912, 10.887, 6.931], [10.604, 9.996, 10.479], [2.633, 4.205, 6.151], [1.484, 8.072, 4.027], [6.361, 7.344, 5.062], [2.755, 7.829, 1.353], [7.861, 1.347, 7.392], [3.39, 11.145, 5.178], [0.953, 0.306, 7.978], [10.141, 7.763, 0.513], [2.168, 5.95, 11.064], [5.425, 9.59, 4.038], [9.385, 4.244, 1.047], [10.588, 6.291, 7.13], [8.255, 3.535, 9.105], [10.632, 4.303, 10.139], [1.177, 2.014, 5.416], [5.598, 0.179, 11.221], [3.823, 4.109, 2.049], [4.338, 10.093, 1.32], [10.458, 2.187, 7.759], [6.939, 10.611, 1.637], [0.372, 10.584, 5.437], [10.107, 1.331, 10.722], [0.95, 8.359, 11.07], [3.376, 8.211, 10.307], [2.132, 10.68, 2.78], [8.653, 8.658, 2.234], [8.164, 11.005, 9.973], [5.475, 7.751, 8.753], [6.253, 0.389, 5.003], [6.299, 5.263, 3.258], [5.969, 9.243, 10.91], [4.225, 8.588, 6.158], [4.887, 2.62, 0.384], [10.584, 7.506, 9.504], [3.346, 6.327, 7.332], [1.532, 8.004, 7.848], [0.736, 4.376, 4.001], [4.361, 4.064, 8.21], [4.053, 7.329, 3.803], [1.195, 5.189, 8.468], [0.87, 3.939, 0.968], [7.421, 2.142, 11.487], [4.649, 2.102, 4.27], [9.392, 4.047, 3.866], [5.587, 2.064, 9.465], [0.261, 0.016, 1.059]], "Si": [[5.754, 10.357, 0.553], [5.901, 1.988, 5.31], [10.917, 8.428, 10.792], [3.917, 4.887, 6.885], [5.952, 1.726, 11.0], [2.303, 7.504, 11.314], [4.702, 2.473, 8.208], [4.977, 8.221, 4.777]], "Te": [[8.769, 2.953, 7.39], [8.876, 2.277, 3.638], [7.485, 6.448, 1.169], [2.405, 0.298, 9.096], [10.606, 9.272, 6.2], [9.391, 11.246, 11.344], [4.684, 11.434, 3.894], [10.6, 7.94, 2.427], [2.484, 10.559, 0.951], [5.476, 7.434, 10.636], [2.183, 3.262, 4.439], [2.369, 6.788, 2.967], [9.25, 6.87, 8.328], [1.159, 6.331, 7.036], [6.809, 5.474, 5.026], [0.196, 0.655, 2.807], [5.646, 3.636, 1.948], [8.056, 10.108, 3.278]], "Zn": [[8.572, 11.33, 8.205], [2.037, 9.857, 4.643]], "Zr": [[1.014, 4.453, 10.365], [10.875, 4.62, 2.39], [9.199, 3.165, 10.913], [2.58, 2.756, 0.909], [11.355, 0.937, 6.394], [3.634, 8.386, 8.044]]}}, "run_times": ["melt and quench on the learned potential PET-MAD-S 1.6 (with VASP's single points, to correct its pressure), 6 runs (97 to 100 atoms): 4,126 to 6,686 s each on 4 vCPUs (AMD EPYC, Intel Xeon).", "r²SCAN+rVV10 relaxation in VASP, 6 runs (97 to 100 atoms): 839 to 2,145 s each on 16 vCPUs (AMD EPYC).", "r²SCAN response to a field in VASP, 4 runs (97 to 100 atoms): 1,372 to 2,965 s each on 16 vCPUs (AMD EPYC, Intel Xeon).", "r²SCAN+rVV10 force constants in VASP, 4 runs (97 to 100 atoms): 1,078 to 1,229 s each on 16 vCPUs (AMD EPYC, Intel Xeon).", "r²SCAN+rVV10 elastic constants in VASP, 5 runs (97 to 100 atoms): 2,184 to 2,516 s each on 16 vCPUs (AMD EPYC, Intel Xeon).", "HSE06 levels in VASP, 4 runs (97 to 100 atoms): 234 to 258 s each on 16 vCPUs (AMD EPYC).", "r²SCAN optical spectrum in VASP, 4 runs (97 to 100 atoms): 710 to 913 s each on 16 vCPUs (AMD EPYC, Intel Xeon).", "r²SCAN+rVV10 elastic constants in VASP, with no result: 1,677 s on 16 vCPUs (AMD EPYC)."]}